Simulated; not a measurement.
{"material": "amorphous SiO₂/largely crystalline HfO₂ with an oxide layer of 50% Sr and 50% V", "family": "dipole layers between amorphous silica and largely crystalline hafnia", "design": {"dopant": "V", "codopant": "Sr", "share": 50}, "added_cations_1e14_per_cm2": {"Sr": 3.63, "V": 3.63}, "method": "Learned potentials made this structure. NEP89 quenched the two films, and PET-MAD relaxed them, and then, with every mass set to 25 u, melted the middle of the stack at 5000 K, held it at 3200 K for 4.5 ps, cooled it to 1400 K in 9 ps and then to 100 K, and relaxed it. r²SCAN at 500 eV (PAW, Γ point, dipole correction) then relaxed it for up to 12 steps, towards 0.12 eV/Å. Atoms tagged 0 stayed where the potentials put them, and those tagged 2 moved as one body. The undoped stacks' and crystalline oxides' values were calculated beforehand in the DFT code, with the same PAW files. A threshold shift is the vacuum step of a blank, which is the same stack with a layer of HfO₂, less this stack's.", "check_against_measurements": "This method missed its check: for six elements, differences between mean shifts were 0.32 V off, where 0.25 was allowed and predicting no change gives 0.44. That supports a large change's direction, and not its size. The other quantities are unchecked. Measured with Sr alone, in other stacks: the most negative of five caps of unknown dose (Kirsch et al., Applied Physics Letters, 2008), whose shifts were 0.25 to 0.6 V in size (Sivasubramani et al., VLSI Symposium 2007). No measured shift was compared for V.", "limits": "There is no silicon channel, gate metal or fixed charge, and the layer was put at the interface by hand. The potentials have no explicit long-range electrostatics. PET-MAD's energies favour large dipoles more than r²SCAN's do, so it probably exaggerates differences between layers. The slab's free faces can set its gap. The melt's height is fixed by an assumed volume for each oxide, which the added thickness mostly repeats.", "note": "This is one small glass. Its step scatters from glass to glass by 0.6 to 1.2 V, depending on the layer, so only the mean of many is a prediction. A state's shares are as the DFT code divides it among the atoms, and another division would give other shares.", "zero_of_the_shifts": "The blank only adds HfO₂ to HfO₂, which should shift nothing, yet its vacuum step lies 0.26 ± 0.05 V from that of the stack with no layer, for an unknown cause. So the zero of these shifts is unsure by about that much, and those from the blank were mostly more negative than the measured ones.", "threshold_shift_of_all_cells_V": {"mean": -0.648, "standard_error": 0.08, "cells": 126, "mean_from_the_stack_with_no_layer": -0.387}, "r2SCAN": {"vacuum_step_hafnia_less_silica_eV": -1.276, "slab_gap_eV": 1.959, "highest_filled_state_shares": {"O": 0.95, "Si": 0.04, "Hf": 0.0, "Sr": 0.01, "V": 0.0}, "lowest_empty_state_shares": {"O": 0.26, "Si": 0.02, "Hf": 0.0, "Sr": 0.0, "V": 0.72}, "threshold_shift_V": -0.426, "largest_force_left_eV_per_angstrom": 0.103, "dopants": {"Sr": {"effective_coordination_number": 5.52, "oxygen_bond_angstrom": 2.507, "share_of_its_oxygens_on_Si": 0.25, "share_of_its_oxygens_on_Hf": 0.6}, "V": {"effective_coordination_number": 3.68, "oxygen_bond_angstrom": 1.717, "share_of_its_oxygens_on_Si": 0.19, "share_of_its_oxygens_on_Hf": 0.5}}, "Si_O_Si_bridges": 45, "oxygens_on_one_Si": 6, "O_O_bonds": 0}, "structure_from_the_learned_potentials": {"cell_angstrom": [10.5, 10.5, 30.0], "elements": "O O O O O Si Si Si Si O Si Si O O O O O O O O Si Si O O Si Si O O O O Si O O Si Si O O Si O O Si Si Si Si O Si O O O O O O Si Si O O O Si O O O O O Si O O O O O Si O O Hf O Hf Hf Hf Hf O O O O O O O O O O O Hf O O O O O O O O O O O O O O Hf Hf Hf O O O O O Hf Hf Hf O O O O O Hf Hf Hf Hf Hf Hf O Hf O Hf Hf O O O O O Hf Hf O O Hf O O O O O O Sr O O O O Sr V V O O O O V Sr O Sr O O V", "tags": "0110100111100100111001010110001111000011111110111000011100000000001110012211112111212112212221211212122112122121212112121221222211221111212221121111111111111111111111", "positions_angstrom": [[1.5, 6.109, 8.826], [0.056, 1.755, 11.946], [1.398, 10.035, 12.227], [9.453, 1.032, 5.5], [10.465, 7.869, 12.529], [4.208, 8.184, 6.505], [9.647, 2.476, 6.294], [9.272, 8.725, 13.209], [1.172, 8.576, 11.702], [3.92, 9.362, 10.865], [7.304, 4.25, 9.773], [3.072, 6.487, 8.693], [7.533, 4.379, 8.196], [9.354, 5.288, 12.649], [8.498, 3.562, 5.881], [2.8, 2.696, 7.819], [2.062, 1.723, 10.028], [0.733, 4.039, 11.002], [5.187, 7.287, 12.067], [9.347, 2.106, 7.858], [7.524, 4.675, 6.61], [9.837, 4.889, 11.136], [7.769, 8.031, 7.938], [4.544, 4.748, 11.598], [6.704, 9.218, 7.968], [0.263, 7.071, 9.202], [8.971, 10.054, 12.33], [3.265, 4.152, 5.734], [8.193, 6.123, 6.225], [9.105, 8.671, 5.698], [1.328, 2.526, 11.255], [5.457, 2.477, 12.679], [9.17, 0.632, 9.993], [6.458, 1.983, 11.489], [9.963, 10.041, 6.011], [0.976, 9.902, 5.492], [5.645, 8.907, 6.783], [2.952, 1.328, 8.683], [5.942, 0.521, 11.099], [2.491, 2.742, 12.388], [8.196, 6.084, 13.511], [3.841, 7.798, 11.303], [9.198, 0.937, 11.571], [5.798, 5.823, 11.74], [9.828, 6.205, 10.193], [2.338, 2.895, 6.262], [7.957, 1.872, 12.046], [3.791, 6.754, 10.083], [6.646, 5.622, 10.376], [3.351, 7.867, 7.858], [0.69, 3.065, 6.13], [9.98, 10.101, 7.633], [4.397, 5.188, 6.373], [5.028, 10.212, 10.07], [5.928, 9.092, 9.363], [3.144, 4.356, 16.296], [5.934, 4.643, 6.17], [2.359, 10.478, 6.107], [3.961, 5.355, 7.941], [3.424, 9.337, 5.685], [2.252, 0.192, 7.739], [2.692, 1.472, 5.512], [4.458, 0.77, 8.947], [8.807, 7.499, 6.831], [10.143, 7.243, 7.695], [4.354, 6.725, 5.758], [0.806, 8.345, 10.068], [8.713, 3.936, 10.476], [6.37, 2.984, 10.21], [9.003, 0.622, 8.415], [7.481, 0.161, 7.985], [2.466, 7.623, 12.09], [3.967, 4.942, 24.08], [5.117, 3.191, 24.504], [8.314, 8.434, 20.315], [5.687, 3.341, 19.13], [2.738, 8.922, 17.156], [0.299, 10.26, 18.968], [10.367, 3.201, 24.508], [1.551, 10.207, 20.859], [3.387, 9.608, 15.269], [4.151, 6.722, 20.609], [2.675, 3.199, 24.455], [5.643, 1.126, 15.251], [5.438, 4.942, 22.69], [8.076, 1.982, 16.118], [9.314, 6.716, 20.454], [5.437, 8.444, 22.688], [10.364, 10.2, 24.503], [5.701, 9.983, 18.927], [7.922, 10.198, 24.454], [7.964, 8.448, 22.496], [5.438, 1.446, 22.686], [6.85, 5.023, 18.868], [2.672, 10.196, 24.451], [6.815, 10.135, 20.702], [1.571, 3.268, 20.866], [2.716, 1.451, 22.496], [9.55, 4.637, 18.724], [2.715, 8.45, 22.491], [9.584, 9.199, 14.703], [5.114, 10.194, 24.501], [5.112, 6.692, 24.503], [6.862, 3.202, 20.802], [2.844, 1.377, 20.433], [1.303, 10.201, 22.978], [2.99, 8.431, 20.446], [7.966, 4.947, 22.499], [10.363, 6.697, 24.504], [6.64, 1.461, 18.869], [7.921, 6.701, 24.454], [6.809, 6.681, 20.848], [6.556, 3.195, 22.979], [8.225, 1.411, 20.361], [1.306, 3.201, 22.98], [4.097, 2.947, 20.287], [1.819, 4.741, 18.681], [7.967, 1.45, 22.498], [9.46, 8.738, 18.526], [7.924, 3.198, 24.455], [2.861, 4.977, 20.407], [3.965, 8.444, 24.077], [9.215, 8.447, 24.082], [8.32, 4.969, 20.351], [6.552, 6.694, 22.979], [9.218, 4.947, 24.083], [2.671, 6.699, 24.447], [3.97, 1.444, 24.079], [4.935, 6.273, 16.975], [0.264, 3.15, 19.234], [6.554, 10.196, 22.978], [0.187, 8.45, 22.692], [1.676, 6.659, 20.811], [9.385, 3.127, 20.737], [1.606, 1.505, 18.898], [4.116, 4.273, 14.115], [9.219, 1.45, 24.083], [5.58, 6.661, 19.178], [0.188, 1.453, 22.692], [2.716, 4.944, 22.494], [1.301, 6.698, 22.975], [1.104, 9.991, 16.971], [4.111, 10.306, 20.279], [0.187, 4.948, 22.69], [9.569, 1.497, 18.764], [6.738, 5.402, 13.013], [8.191, 5.983, 15.106], [8.187, 8.35, 16.402], [2.923, 1.708, 15.306], [1.728, 8.646, 18.944], [4.292, 8.367, 18.647], [4.062, 0.243, 17.508], [1.004, 0.273, 14.438], [6.701, 1.454, 16.716], [3.339, 5.548, 17.292], [9.371, 10.212, 20.588], [8.028, 7.668, 13.123], [6.853, 8.253, 18.806], [5.708, 2.933, 17.138], [4.05, 3.527, 12.712], [0.318, 6.656, 18.544], [4.293, 4.959, 18.884], [6.143, 4.676, 15.508], [2.286, 6.951, 16.884], [6.776, 10.216, 17.123], [4.043, 0.638, 15.771]]}, "structure_after_r2SCAN": {"cell_angstrom": [10.5, 10.5, 30.0], "elements": "O O O O O Si Si Si Si O Si Si O O O O O O O O Si Si O O Si Si O O O O Si O O Si Si O O Si O O Si Si Si Si O Si O O O O O O Si Si O O O Si O O O O O Si O O O O O Si O O Hf O Hf Hf Hf Hf O O O O O O O O O O O Hf O O O O O O O O O O O O O O Hf Hf Hf O O O O O Hf Hf Hf O O O O O Hf Hf Hf Hf Hf Hf O Hf O Hf Hf O O O O O Hf Hf O O Hf O O O O O O Sr O O O O Sr V V O O O O V Sr O Sr O O V", "tags": "0110100111100100111001010110001111000011111110111000011100000000001110012211112111212112212221211212122112122121212112121221222211221111212221121111111111111111111111", "positions_angstrom": [[1.5, 6.109, 8.826], [0.063, 1.671, 11.893], [1.394, 9.917, 12.318], [9.453, 1.032, 5.5], [10.459, 7.731, 12.409], [4.208, 8.184, 6.505], [9.647, 2.476, 6.294], [9.346, 8.572, 13.228], [1.184, 8.499, 11.678], [3.923, 9.324, 10.864], [7.322, 4.206, 9.77], [3.072, 6.487, 8.693], [7.533, 4.379, 8.196], [9.392, 5.156, 12.579], [8.498, 3.562, 5.881], [2.8, 2.696, 7.819], [2.076, 1.666, 10.032], [0.776, 3.969, 10.972], [5.214, 7.234, 12.056], [9.347, 2.106, 7.858], [7.524, 4.675, 6.61], [9.876, 4.808, 11.067], [7.769, 8.031, 7.938], [4.551, 4.697, 11.566], [6.704, 9.218, 7.968], [0.259, 7.058, 9.192], [8.977, 9.932, 12.396], [3.265, 4.152, 5.734], [8.193, 6.123, 6.225], [9.105, 8.671, 5.698], [1.339, 2.452, 11.262], [5.551, 2.548, 12.813], [9.132, 0.548, 10.008], [6.468, 1.965, 11.567], [9.963, 10.041, 6.011], [0.976, 9.902, 5.492], [5.645, 8.907, 6.783], [2.952, 1.328, 8.683], [5.83, 0.552, 11.179], [2.531, 2.678, 12.378], [8.229, 5.864, 13.486], [3.868, 7.76, 11.299], [9.213, 0.813, 11.607], [5.811, 5.769, 11.714], [9.839, 6.145, 10.154], [2.338, 2.895, 6.262], [7.969, 1.761, 12.097], [3.818, 6.73, 10.072], [6.676, 5.59, 10.357], [3.351, 7.867, 7.858], [0.69, 3.065, 6.13], [9.98, 10.101, 7.633], [4.397, 5.188, 6.373], [5.014, 10.218, 10.085], [5.954, 9.126, 9.384], [4.037, 3.338, 16.302], [5.934, 4.643, 6.17], [2.359, 10.478, 6.107], [3.961, 5.355, 7.941], [3.424, 9.337, 5.685], [2.252, 0.192, 7.739], [2.692, 1.472, 5.512], [4.458, 0.77, 8.947], [8.807, 7.499, 6.831], [10.143, 7.243, 7.695], [4.354, 6.725, 5.758], [0.825, 8.33, 10.045], [8.75, 3.856, 10.414], [6.395, 2.953, 10.271], [9.003, 0.622, 8.415], [7.481, 0.161, 7.985], [2.488, 7.557, 12.079], [4.716, 3.984, 24.071], [5.866, 2.233, 24.496], [9.025, 7.478, 20.311], [6.453, 2.411, 19.1], [3.44, 7.951, 17.12], [1.016, 9.289, 18.992], [11.116, 2.243, 24.5], [2.281, 9.248, 20.852], [4.075, 8.698, 15.267], [4.891, 5.792, 20.598], [3.424, 2.241, 24.447], [6.24, 0.315, 15.218], [6.186, 3.984, 22.682], [8.803, 0.953, 16.048], [10.048, 5.768, 20.449], [6.185, 7.486, 22.68], [11.112, 9.242, 24.495], [6.397, 9.061, 18.91], [8.671, 9.24, 24.446], [8.713, 7.49, 22.488], [6.187, 0.488, 22.677], [7.602, 4.1, 18.901], [3.421, 9.238, 24.443], [7.542, 9.203, 20.686], [2.319, 2.321, 20.842], [3.465, 0.493, 22.488], [10.308, 3.678, 18.726], [3.463, 7.492, 22.483], [9.828, 8.892, 14.713], [5.863, 9.237, 24.492], [5.861, 5.735, 24.495], [7.605, 2.245, 20.787], [3.571, 0.434, 20.418], [2.051, 9.243, 22.97], [3.724, 7.494, 20.43], [8.714, 3.989, 22.49], [11.112, 5.739, 24.496], [7.365, 0.524, 18.826], [8.669, 5.743, 24.446], [7.55, 5.763, 20.841], [7.305, 2.237, 22.97], [8.937, 0.448, 20.353], [2.055, 2.243, 22.972], [4.849, 1.952, 20.217], [2.616, 3.82, 18.628], [8.716, 0.492, 22.489], [10.17, 7.78, 18.541], [8.673, 2.24, 24.447], [3.605, 4.039, 20.402], [4.714, 7.486, 24.068], [9.964, 7.49, 24.074], [9.065, 4.021, 20.355], [7.301, 5.736, 22.971], [9.967, 3.989, 24.074], [3.42, 5.742, 24.439], [4.719, 0.486, 24.071], [5.62, 5.32, 17.027], [0.971, 2.166, 19.242], [7.302, 9.238, 22.97], [0.936, 7.492, 22.684], [2.411, 5.696, 20.789], [10.129, 2.157, 20.741], [2.317, 0.536, 18.883], [4.021, 4.337, 14.087], [9.968, 0.492, 24.075], [6.311, 5.73, 19.158], [0.937, 0.495, 22.684], [3.465, 3.986, 22.486], [2.05, 5.74, 22.967], [1.756, 8.97, 16.951], [4.831, 9.358, 20.272], [0.935, 3.991, 22.682], [10.276, 0.532, 18.756], [6.754, 5.277, 12.952], [8.296, 5.49, 15.03], [8.816, 7.551, 16.409], [3.504, 0.81, 15.388], [2.456, 7.705, 18.932], [5.004, 7.437, 18.617], [4.697, -0.661, 17.508], [1.42, -0.382, 14.696], [7.385, 0.559, 16.648], [4.046, 4.552, 17.323], [10.099, 9.258, 20.598], [8.114, 7.484, 13.275], [7.564, 7.343, 18.789], [6.554, 2.109, 17.086], [4.044, 3.526, 12.725], [1.048, 5.714, 18.547], [5.05, 4.009, 18.911], [6.425, 3.798, 15.23], [3.014, 5.969, 16.864], [7.337, 9.314, 17.063], [4.668, -0.254, 15.778]]}, "run_times": ["melt and quench of 2 cells with the learned potential PET-MAD, 64 runs (166 atoms): 2,007 to 5,670 s each on 4 vCPUs (AMD EPYC, Intel Xeon).", "r²SCAN relaxation, 128 runs (166 atoms): 115 to 1,144 s each on 16 vCPUs (AMD EPYC, Intel Xeon).", "HSE06 single point, 4 runs (166 atoms): 723 to 1,045 s each on 16 vCPUs (AMD EPYC, Intel Xeon)."]}